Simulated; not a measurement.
{"material": "amorphous Ge₃₇Se₅₅Te₈", "family": "infrared chalcogenide glasses", "design": {"base": "Se", "second": "Ge", "second_percent": 37, "third": "Te", "third_percent": 8, "fourth": null, "fourth_percent": 0}, "nominal_atomic_percent": {"Ge": 37.0, "Se": 55.0, "Te": 8.0}, "method": "One cell of this glass, which learned potentials quenched from the melt and DFT then relaxed. One cell's values scatter about the glass's. The melts were cooled under a load, which was chosen to bring six trial glasses near their measured densities. So fast a quench leaves more disorder than a real glass has, and the composition may really crystallise or unmix. VASP then calculated the cells in r²SCAN+rVV10 at one k-point, without spin. A cell counts as relaxed if no force is over 0.15 eV/Å. A learned potential proposes how the ions follow a strain or a field, and directions in which it slides are pinned. That can leave one cell's modulus a fifth too high. The moduli are Voigt's averages, an upper bound. Neighbours are counted within 0.4 Å of the sum of their covalent radii but not across four-membered rings, and their means are over the atoms. The mean bond length averages each kind of bond's median. The formation energy is from the elements' crystals and molecules, whose runs had their own cutoff and k-meshes, with no correction. The electrons' responses are plain r²SCAN's. The spectrum is of independent electrons on a finer mesh, with the empty bands raised by HSE06's shift. Tauc's line is fitted where α is 100,000 to 400,000 per cm. The index is at 1550 nm, from that spectrum alone. The index leaves out the defects' absorption, below the Tauc gap or under 0.25 eV in r²SCAN. A nearly gapless cell's index can be a fifth from the others'.", "check_against_measurements": {"summary": "Against measurements on chalcogenide films and glasses, this method's mean error, and its root-mean-square error in a change, were: density 3% low and 4% (32 cases, and 1 with no value); Young's modulus 14% low and 20% (32 cases); index 7% high and 11% (18 cases); dielectric constant κ 4% high and 24% (8 cases, and 2 with no value); Tauc gap 22% low and 29% (27 cases). Over amorphous materials of all sorts, they were 1% high and 2% for 50 bond lengths, and 1% high and 13% for 53 coordination numbers. Between like materials the Tauc gap did no better than predicting no change. There were too few cases to judge dielectric constant κ. No formation energy or thermal conductivity was compared.", "properties": {"density": {"bar": "met", "least_change_taken_as_resolved": "10%"}, "Young's modulus": {"bar": "missed, with an error in a change of 20%, against a bar of 13% and 44% for predicting no change", "least_change_taken_as_resolved": "22%"}, "refractive index": {"bar": "missed, with an error in a change of 11%, against a bar of 3.5% and 22% for predicting no change", "least_change_taken_as_resolved": "13%"}, "mean bond length": {"bar": "missed, with an error in a change of 2.7% among films, against a bar of 2% and 22% for predicting no change", "least_change_taken_as_resolved": "4%"}, "mean coordination number": {"bar": "missed, with an error in a change of 13% (15% among films), against a bar of 10% and 69% for predicting no change", "least_change_taken_as_resolved": "17%"}}, "failed": {"Tauc gap, between like materials": "an error in a change of 29%, against a bar of 9% and 24% for predicting no change"}}, "atoms_in_the_cell": {"Ge": 37, "Se": 55, "Te": 8}, "density_g_per_cm3": 4.562, "youngs_modulus_gpa": 20.463, "mean_coordination": 2.7, "mean_bond_length_angstrom": 2.436, "formation_energy_ev_per_atom": -0.159, "static_dielectric_constant": 12.166, "refractive_index": 2.865, "tauc_gap_ev": 1.127, "bulk_modulus_gpa": 16.211, "shear_modulus_gpa": 7.934, "electronic_dielectric_constant": 7.701, "hse06_gap_between_levels_at_gamma_ev": 1.353, "failures": [], "structure_from_the_learned_potential": {"cubic_cell_side_angstrom": 14.256, "positions_angstrom": {"Ge": [[6.185, 9.591, 9.014], [10.388, 13.895, 10.022], [9.387, 0.67, 3.087], [11.579, 5.132, 8.374], [10.862, 2.034, 10.415], [12.58, 0.222, 1.818], [9.884, 3.343, 0.978], [2.749, 5.776, 4.987], [3.733, 2.911, 6.591], [11.525, 7.945, 10.696], [5.28, 11.347, 6.22], [8.043, 4.678, 7.535], [9.305, 14.211, 0.726], [0.003, 8.373, 13.355], [1.081, 4.349, 3.631], [6.581, 12.551, 2.578], [9.699, 10.817, 10.448], [3.085, 2.933, 1.72], [1.753, 0.881, 9.0], [8.007, 1.442, 8.226], [4.977, 2.253, 13.535], [0.933, 11.611, 0.56], [6.878, 8.034, 0.779], [12.786, 10.723, 8.273], [1.18, 4.936, 8.162], [8.991, 10.449, 3.043], [1.546, 12.201, 7.541], [4.869, 13.491, 7.688], [2.042, 8.979, 5.914], [9.294, 6.501, 2.423], [3.863, 13.703, 0.068], [4.186, 2.183, 10.211], [11.927, 9.779, 4.775], [8.848, 8.227, 7.142], [13.883, 2.749, 10.798], [5.295, 8.948, 12.474], [13.895, 9.011, 2.473]], "Se": [[3.054, 12.945, 9.306], [11.996, 3.093, 12.228], [4.133, 9.885, 7.849], [1.866, 2.05, 3.529], [0.079, 13.996, 7.455], [6.307, 10.644, 11.141], [10.289, 5.132, 6.445], [2.756, 6.467, 7.321], [6.51, 10.349, 3.421], [11.399, 8.825, 8.441], [6.654, 7.033, 12.863], [3.227, 7.826, 3.973], [1.272, 3.104, 6.685], [6.754, 6.524, 2.552], [7.567, 2.573, 6.239], [5.36, 3.739, 11.831], [9.125, 3.053, 3.208], [9.157, 8.76, 1.132], [8.768, 1.888, 13.715], [12.165, 10.636, 2.571], [11.505, 14.254, 3.934], [9.728, 14.133, 7.749], [4.001, 0.668, 5.969], [7.885, 12.33, 0.576], [13.775, 7.467, 11.228], [13.73, 8.162, 4.709], [10.337, 9.161, 12.259], [5.25, 9.755, 0.454], [3.196, 8.452, 11.446], [12.237, 11.678, 6.181], [6.199, 0.368, 9.403], [4.573, 4.253, 4.787], [0.782, 10.179, 8.613], [12.459, 2.783, 8.672], [2.6, 1.595, 13.976], [1.77, 9.963, 2.045], [13.548, 6.328, 7.836], [13.37, 7.226, 0.989], [2.623, 12.073, 13.189], [11.441, 13.482, 0.006], [8.902, 13.015, 11.584], [10.377, 5.896, 10.277], [0.553, 13.63, 1.851], [4.746, 3.81, 8.503], [1.92, 4.952, 1.413], [13.498, 10.652, 13.457], [4.29, 13.347, 2.361], [5.658, 0.064, 12.939], [7.616, 13.91, 4.269], [9.683, 5.446, 0.097], [8.753, 3.006, 9.946], [0.387, 0.598, 11.117], [2.25, 7.572, 13.421], [9.825, 8.643, 4.778], [5.447, 2.977, 1.49]], "Te": [[6.546, 6.905, 6.374], [12.695, 4.108, 3.74], [12.687, 2.893, 1.253], [7.884, 10.811, 7.518], [12.275, 12.158, 10.376], [6.604, 7.042, 9.168], [2.422, 11.681, 5.177], [1.645, 4.374, 10.681]]}}, "structure_relaxed_by_dft": {"cubic_cell_side_angstrom": 14.31, "positions_angstrom": {"Ge": [[6.242, 9.675, 8.916], [10.391, 13.919, 10.135], [9.169, 0.855, 3.4], [11.601, 5.056, 8.454], [10.86, 1.975, 10.55], [12.781, 0.305, 2.692], [9.862, 3.445, 1.155], [2.737, 5.75, 4.99], [3.693, 2.891, 6.679], [11.634, 7.964, 10.682], [5.427, 11.457, 6.088], [8.066, 4.686, 7.686], [9.428, 0.039, 1.104], [0.1, 8.428, 13.287], [1.123, 4.392, 3.556], [6.481, 12.672, 2.65], [9.704, 10.808, 10.549], [3.087, 2.798, 1.7], [1.766, 0.819, 9.009], [7.984, 1.451, 8.417], [5.059, 2.226, 13.602], [1.256, 11.633, 0.348], [6.824, 8.141, 0.646], [12.829, 10.742, 8.231], [1.131, 4.911, 8.146], [9.022, 10.549, 2.989], [1.57, 12.181, 7.475], [4.976, 13.526, 7.748], [2.031, 9.015, 5.808], [9.066, 6.544, 2.375], [3.952, 13.668, 14.286], [4.11, 2.208, 10.34], [12.046, 9.831, 4.696], [8.924, 8.22, 7.034], [13.894, 2.677, 10.867], [5.3, 9.136, 12.373], [14.066, 9.108, 2.34]], "Se": [[3.077, 12.912, 9.259], [12.038, 2.952, 12.362], [4.246, 9.891, 7.66], [1.769, 2.043, 3.504], [0.114, 14.005, 7.446], [6.321, 10.813, 11.007], [10.28, 5.003, 6.54], [2.66, 6.499, 7.312], [6.544, 10.402, 3.416], [11.429, 8.846, 8.424], [6.669, 7.215, 12.717], [3.252, 7.795, 3.968], [1.236, 3.082, 6.669], [6.507, 6.596, 2.348], [7.467, 2.584, 6.445], [5.374, 3.766, 11.919], [8.904, 3.265, 3.319], [9.107, 8.808, 1.107], [8.86, 1.873, 13.981], [12.338, 10.756, 2.516], [11.104, 0.35, 4.557], [9.703, 14.216, 7.879], [3.981, 0.652, 6.076], [7.964, 12.481, 0.779], [13.895, 7.48, 11.172], [13.892, 8.246, 4.6], [10.488, 9.149, 12.306], [5.28, 9.93, 0.301], [3.204, 8.62, 11.344], [12.307, 11.718, 6.139], [6.147, 0.402, 9.556], [4.562, 4.211, 4.869], [0.769, 10.17, 8.571], [12.457, 2.702, 8.769], [2.691, 1.485, 13.954], [1.931, 9.897, 1.866], [13.529, 6.256, 7.793], [13.498, 7.3, 0.879], [2.985, 11.972, 13.001], [11.617, 13.7, 0.674], [9.017, 12.981, 11.761], [10.492, 5.885, 10.375], [0.885, 13.592, 1.449], [4.649, 3.841, 8.6], [2.043, 4.889, 1.349], [13.791, 10.723, 13.35], [4.14, 13.212, 2.285], [5.858, 0.062, 13.062], [7.188, 14.201, 4.34], [9.637, 5.507, 0.132], [8.723, 2.937, 10.202], [0.398, 0.532, 11.132], [2.342, 7.59, 13.281], [9.983, 8.627, 4.674], [5.463, 2.802, 1.565]], "Te": [[6.603, 6.826, 6.395], [12.826, 4.478, 3.773], [12.512, 2.884, 1.52], [7.968, 10.835, 7.374], [12.271, 12.156, 10.349], [6.763, 7.15, 9.201], [2.376, 11.66, 5.064], [1.597, 4.308, 10.662]]}}, "run_times": ["melt and quench on a learned NEP in LAMMPS, and an anneal on PET-MAD-S 1.6, 6 runs (100 atoms): 825 to 1,157 s each on 4 vCPUs (AMD EPYC, Intel Xeon).", "r²SCAN+rVV10 relaxation in VASP, 6 runs (100 atoms): 399 to 3,222 s each on 16 vCPUs (AMD EPYC, Intel Xeon).", "r²SCAN response to a field in VASP, 4 runs (100 atoms): 1,112 to 3,318 s each on 16 vCPUs (AMD EPYC, Intel Xeon).", "r²SCAN+rVV10 force constants in VASP, 4 runs (100 atoms): 467 to 576 s each on 16 vCPUs (AMD EPYC, Intel Xeon).", "r²SCAN+rVV10 elastic constants in VASP, 6 runs (100 atoms): 548 to 1,417 s each on 16 vCPUs (AMD EPYC, Intel Xeon).", "HSE06 levels in VASP, 4 runs (100 atoms): 163 to 288 s each on 16 vCPUs (AMD EPYC).", "r²SCAN optical spectrum in VASP, 4 runs (100 atoms): 487 to 555 s each on 16 vCPUs (AMD EPYC, Intel Xeon)."]}